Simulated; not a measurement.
{"conductor": "Mo (bcc)", "boundary": "Σ11 (113)[1-10] symmetric tilt boundary", "disorientation_deg": 50.5, "guest": "F", "series": ["The resistance that guests add to the Σ11 (113)[1-10] symmetric tilt boundary of Mo (bcc)", "The resistance that F adds to conductors' grain boundaries"], "method": "Landauer transmission at zero bias between two semi-infinite perfect crystals, from plane-wave PAW DFT in our DFT code, in r²SCAN, PBEsol and LAK (the meta-GGA of Lebeda, Aschebrock and Kümmel), all on one structure. The junction's potential comes from a slab of 105 atoms, with about 15 Å or more of each crystal, k-points that span 38 Å or more, a Gaussian smearing of 0.1 eV and no search for lower electronic states. Each crystal's potential comes from a bulk run of its own. The plane waves fade out smoothly around 570 eV in r²SCAN, 510 eV in PBEsol and 570 eV in LAK. The conductance per area, G, is averaged over the electrons' energies at 300 K, with the atoms at rest, and is summed over 819 inequivalent k-points in r²SCAN, which the program refined. With G₁ and G₂ the perfect crystals' ballistic conductances, the specific resistance is 1/G − (1/G₁ + 1/G₂)/2, a formula that takes the arriving electrons' directions to be randomised. 1 fΩ m² is 10⁻¹⁵ Ω m². Those sizes and methods are of the cell with 3.04 guests per nm². The clean boundary has the same cutoffs, in its own repeat.", "structure_found_by": "The clean boundary is flat, ordered and at 0 K. 5,109 trials on interatomic potentials, ranked by the learned potential PET-MAD, proposed its forms. r²SCAN relaxed the best in a periodic bicrystal, whose boundaries are about 14 Å apart, and this is the lowest that ended soundly, or the simplest that ties with it. It was then set between two perfect crystals at r²SCAN's lattice, which were held at the offset of that bicrystal's grains, and r²SCAN relaxed the 19 Å between them again, in a slab with about 7 Å or more of each. At 1.01 guests per nm², a learned potential proposed the guest's sites, r²SCAN relaxed 11 of them, and the lowest sound one was taken. Each denser cell starts from that site in a smaller repeat, with no new search, so it needn't be the lowest form at its coverage, and whether it would form wasn't calculated. Every cell was relaxed as a bicrystal with guests at one of its two boundaries, whose grains could part and slide, and then between perfect crystals as the clean one was. The guests are an ordered array, and not a random one. The dilute guest had no moment over 0.1 μB, so no cell has spin.", "tests": "On 15 ordered grain boundaries in 11 conductors, 25 Å of each crystal in the slab changed the resistance by at most 0.5%. Relaxing a region about 10 Å thicker around each of those boundaries changed its resistance by at most 2%. As a second code, SIESTA with TBtrans repeated 200 of our smaller ordered boundaries in PBEsol, on the same structures and by the same formula. Of those, 95 had a guest, and 183 were drawn at random. It gave no result on 2 more. Our DFT code's whole resistance differed from SIESTA's by a median 1.3%, and by at most 20%. In seven null tests, in which the guest was the host's own atom in a shaken supercell, the resistance came within 1.5% of the clean boundary's, and our margin for a real change is twice that. Without the refined run, what the guests add in the main method moved by a median 0.2% of the clean boundary's resistance, and by at most 3%, in 51 cells of 19 cases. A null test at copper's coherent twin was then 3.6% off, so without that run the margin is 7% at a boundary that reflects under a tenth.", "lab_check": "We found no usable measurement of what a known amount of an impurity adds to a boundary's resistance. On elemental metals' clean boundaries this method missed its lab check, as in earlier studies, since real polycrystals resisted up to several times as much.", "the_dilute_site": {"about": "In r²SCAN, PBEsol and RPBE, on r²SCAN's structures, scaled to each method's lattice, at a fixed length and at 0 K. A negative energy favours the boundary over the guest's lowest site in the bulk. In 20 tests, twice the area moved such an energy by about 0.04 eV on average (3 to 6% of the mean size), and by 0.2 eV at most. The lab check above isn't of these energies.", "sort": "an added atom", "distance_from_the_boundary's_plane_A": 0.03, "segregation_energy_eV": {"r²SCAN": -2.75, "PBEsol": -2.6, "RPBE": -2.47}}, "by_coverage": [{"guests_per_nm2": 1.01, "guests'_spacing_along_their_rows_and_between_those_A": [10.0, 9.9], "doubts": ["Some of these results are doubtful; see the notes after them."], "results": {"r²SCAN": {"specific_resistance_fOhm_m2": 0.914, "conductance_per_fOhm_m2": 0.5768, "perfect_crystal's_ballistic_conductance_per_fOhm_m2": 1.22, "percent_of_channels_reflected": 52.7, "program's_estimate_of_the_k_sum's_error_in_the_conductance_percent": 0.9}, "PBEsol": {"specific_resistance_fOhm_m2": 0.863, "conductance_per_fOhm_m2": 0.6036, "perfect_crystal's_ballistic_conductance_per_fOhm_m2": 1.26, "percent_of_channels_reflected": 52.1, "program's_estimate_of_the_k_sum's_error_in_the_conductance_percent": 0.8}, "LAK": {"specific_resistance_fOhm_m2": 0.977, "conductance_per_fOhm_m2": 0.547, "perfect_crystal's_ballistic_conductance_per_fOhm_m2": 1.18, "percent_of_channels_reflected": 53.5, "program's_estimate_of_the_k_sum's_error_in_the_conductance_percent": 0.9}}, "clean_boundary's_specific_resistance_fOhm_m2": {"r²SCAN": 0.858, "PBEsol": 0.817, "LAK": 0.91}, "added_resistance_fOhm_m2": {"r²SCAN": 0.056, "PBEsol": 0.046, "LAK": 0.067}, "added_as_percent_of_the_clean": {"r²SCAN": 7, "PBEsol": 6, "LAK": 7}, "agreement": "All 3 methods with a value have it raise the resistance, by 6% to 7%.", "in_r²SCAN": {"guest's_neighbours_within_1.25_times_its_shortest_bonds_A": {"Mo": [2.16, 2.22, 2.26, 2.4, 2.7]}, "widening_over_the_clean_boundary_A": 0.06, "grains'_slide_from_the_start_A": 0.04, "largest_change_in_a_distance_under_3.5_A_from_the_start_A": 0.05, "guest's_Bader_charge_e": -0.82}, "notes_on_the_results": {"doubts": ["In r²SCAN and PBEsol and LAK this cell or the clean one lacks the second, refined self-consistent run, so their difference is less sure.", "In the transmission's longer slab r²SCAN leaves a force of 0.15 eV/Å on a relaxed atom."]}}, {"guests_per_nm2": 3.04, "guests'_spacing_along_their_rows_and_between_those_A": [4.5, 7.4], "doubts": ["Some of these results are doubtful; see the notes after them."], "results": {"r²SCAN": {"specific_resistance_fOhm_m2": 1.06, "conductance_per_fOhm_m2": 0.5324, "perfect_crystal's_ballistic_conductance_per_fOhm_m2": 1.22, "percent_of_channels_reflected": 56.4, "program's_estimate_of_the_k_sum's_error_in_the_conductance_percent": 0.8}, "PBEsol": {"specific_resistance_fOhm_m2": 1.01, "conductance_per_fOhm_m2": 0.554, "perfect_crystal's_ballistic_conductance_per_fOhm_m2": 1.26, "percent_of_channels_reflected": 56.0, "program's_estimate_of_the_k_sum's_error_in_the_conductance_percent": 0.8}, "LAK": {"specific_resistance_fOhm_m2": 1.12, "conductance_per_fOhm_m2": 0.5087, "perfect_crystal's_ballistic_conductance_per_fOhm_m2": 1.18, "percent_of_channels_reflected": 56.7, "program's_estimate_of_the_k_sum's_error_in_the_conductance_percent": 0.8}}, "clean_boundary's_specific_resistance_fOhm_m2": {"r²SCAN": 0.858, "PBEsol": 0.817, "LAK": 0.91}, "added_resistance_fOhm_m2": {"r²SCAN": 0.201, "PBEsol": 0.194, "LAK": 0.205}, "added_as_percent_of_the_clean": {"r²SCAN": 23, "PBEsol": 24, "LAK": 23}, "agreement": "All 3 methods with a value have it raise the resistance, by 23% to 24%.", "in_r²SCAN": {"guest's_neighbours_within_1.25_times_its_shortest_bonds_A": {"Mo": [2.15, 2.18, 2.22, 2.3]}, "widening_over_the_clean_boundary_A": 0.23, "grains'_slide_from_the_start_A": 0.27, "largest_change_in_a_distance_under_3.5_A_from_the_start_A": 1.35, "guest's_Bader_charge_e": -0.81}, "notes_on_the_results": {"doubts": ["From its start at the searched site the grains slid by 0.3 Å, and neighbours' distances changed by up to 1.4 Å. So the boundary has changed its form, and the added resistance includes that.", "In r²SCAN and PBEsol and LAK this cell or the clean one lacks the second, refined self-consistent run, so their difference is less sure.", "In the transmission's longer slab r²SCAN leaves a force of 0.15 eV/Å on a relaxed atom."]}}], "the_boundary": {"about": "In r²SCAN, for the clean boundary in the periodic bicrystal. A bond joins atoms within 3.8 Å. An atom is disturbed if its neighbours lie, as a root mean square, over a tenth of the shortest bond from their places in either grain.", "lattice_constants_A": [3.151, 3.151, 3.151], "energy_J_m2": 2.032, "excess_volume_A3_per_A2": 0.28, "repeat's_area_A2": 32.9, "the_boundary's_plane_is": "no mirror or glide plane", "disturbed_atoms_per_nm2": 27.3, "net_bonds_missing_per_nm2": 12.1, "shortest_distances_A": {"bicrystal": {"Mo–Mo": 2.47}, "bulk": {"Mo–Mo": 2.73}}}, "structure_at_3.04_guests_per_nm2": {"guest's_place_among_the_atoms_between_counted_from_0": 19, "repeat_in_the_plane_A": [[4.4559, 0.0, 0.0], [-2.2279, 7.3892, 0.0]], "lower_crystal": {"fills_the_heights_below_A": 3.885, "vectors_A": [[-4.4559, 0.0, 0.0], [-2.2279, -7.3892, 0.0], [0.0, -2.687, 0.475]], "atoms_A": [["Mo", 1.111, 3.749, 6.973]]}, "atoms_between_A": [["Mo", 1.11, 5.092, 4.115], ["Mo", 1.109, 2.402, 4.592], ["Mo", -1.116, 7.098, 5.073], ["Mo", -1.12, 4.41, 5.55], ["Mo", 3.338, 1.731, 6.009], ["Mo", 1.11, 6.427, 6.492], ["Mo", 1.113, 3.74, 6.978], ["Mo", 1.11, 1.061, 7.445], ["Mo", -1.115, 5.753, 7.923], ["Mo", 3.339, 3.079, 8.415], ["Mo", 3.343, 0.41, 8.843], ["Mo", 1.107, 5.078, 9.361], ["Mo", 1.121, 2.431, 9.845], ["Mo", -1.107, 7.112, 10.24], ["Mo", -1.056, 4.372, 10.834], ["Mo", 3.34, 1.735, 11.242], ["Mo", 1.098, 6.427, 11.57], ["Mo", 1.067, 3.631, 12.315], ["Mo", 1.153, 1.007, 12.549], ["F", 2.46, 5.207, 12.757], ["Mo", 3.428, 0.17, 13.842], ["Mo", 3.494, 2.73, 14.057], ["Mo", -0.85, 5.43, 14.645], ["Mo", 1.267, 0.745, 15.214], ["Mo", 1.289, 3.41, 15.476], ["Mo", 1.285, 6.069, 16.057], ["Mo", 3.51, 1.438, 16.551], ["Mo", -0.939, 4.107, 16.925], ["Mo", -0.937, 6.79, 17.492], ["Mo", 1.287, 2.108, 17.952], ["Mo", 1.289, 4.762, 18.385], ["Mo", 3.517, 0.066, 18.878], ["Mo", 3.514, 2.76, 19.362], ["Mo", -0.941, 5.436, 19.832], ["Mo", 1.288, 0.741, 20.325], ["Mo", 1.286, 3.424, 20.783], ["Mo", 1.287, 6.109, 21.259], ["Mo", 3.516, 1.409, 21.735], ["Mo", -0.941, 4.1, 22.215], ["Mo", -0.941, 6.787, 22.689], ["Mo", 1.287, 2.092, 23.173]], "upper_crystal": {"fills_the_heights_above_A": 23.397, "vectors_A": [[4.4559, 0.0, 0.0], [2.2279, 7.3892, 0.0], [0.0, 2.687, 0.475]], "atoms_A": [["Mo", 1.287, 3.432, 20.784]]}}, "run_times": ["r²SCAN relaxation between two leads, in our DFT code (70 atoms): 14 s on one H200.", "r²SCAN relaxation of a bicrystal and its third vector, in our DFT code, 2 runs (168 to 169 atoms): 364 to 1,014 s each on 32 vCPUs (Intel Xeon).", "r²SCAN relaxation between two leads, in our DFT code, 2 runs (71 to 211 atoms): 211 to 869 s each on 32 vCPUs (AMD EPYC, Intel Xeon).", "r²SCAN transmission in our DFT code, 2 runs (105 to 313 atoms): 135 to 926 s each on one H100.", "PBEsol transmission in our DFT code (313 atoms): 665 s on one H100.", "LAK transmission in our DFT code (313 atoms): 968 s on one H100.", "r²SCAN transmission in our DFT code (104 atoms): 1,688 s on 32 vCPUs (AMD EPYC 9755).", "PBEsol transmission in our DFT code, 2 runs (104 to 105 atoms): 1,423 to 2,198 s each on 32 vCPUs (AMD EPYC 9755).", "LAK transmission in our DFT code, 2 runs (104 to 105 atoms): 2,989 to 4,926 s each on 32 vCPUs (Intel Xeon).", "r²SCAN relaxation of a bicrystal and its third vector, in our DFT code, 2 runs (56 to 57 atoms): 95 to 246 s each on 16 vCPUs (Intel Xeon 6975P-C)."]}